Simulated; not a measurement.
{"formula": "ScAu2", "space_group": "I4/mmm", "property": "relaxed structure and ground state", "method": {"name": "revPBE+D3", "program": "dft", "in_general": "The crystal is relaxed with density functional theory in a plane-wave PAW code, using revPBE+D3, with spin. That is revPBE, a GGA functional, with the D3(BJ) correction for dispersion forces. DFT starts from a learned potential's guess (PET-MAD or PET-OMat) where that lies near the starting structure, and from the starting structure too where the guess goes far. A few collinear magnetic orders are tried wherever a moment survives, and the relaxation keeps the starting symmetry unless such an order lowers it. All this is at 0 K, for perfectly ordered crystals, without zero-point energy, spin–orbit coupling or a Hubbard U."}, "structure": {"cell": {"a": 3.488, "c": 8.697}, "sites": [["Sc", "2a", 0, 0, 0], ["Au", "4e", 0, 0, 0.3368]], "relaxed_in": "revPBE+D3", "starting_structure": "a calculated one from the Materials Project", "before_relaxation": {"space_group": "I4/mmm", "cell": {"a": 3.544, "c": 8.777}, "sites": [["Sc", "2a", 0, 0, 0], ["Au", "4e", 0, 0, 0.3369]]}}, "values": {"volume_Å3_per_atom": 17.63, "density_g_per_cm3": 13.78, "formation_energy_eV_per_atom": -0.857, "band_gap_eV": 0.0, "magnetic_order": "none"}, "notes_on_the_results": {"notes": ["Relaxed ScAu₂: space group I4/mmm, 3 atoms in the primitive cell, 17.63 Å³ per atom, 13.78 g/cm³", "Neighbours: Sc has 10 Au (8 at 2.85 and 2 at 2.93 Å) and 4 Sc at 3.49 Å. Au has 5 Au (1 at 2.84 and 4 at 2.89 Å) and 5 Sc (4 at 2.85 and 1 at 2.93 Å).", "Formation energy: −0.857 eV per atom, from hcp Sc (space group P6_3/mmc) and fcc Au (space group Fm-3m).", "Magnetism: no moments. No lower state came from starting with parallel spins.", "Band gap (revPBE+D3): none, so it is a metal. The density of states at the Fermi level, averaged over about 0.1 eV, is 0.35 per eV per atom."]}, "run_times": {"this_calculation": ["revPBE+D3 single point, 4 runs (3 atoms): from 3 s (200 k-points, spin-polarised) to 4 s (576 k-points, spin-polarised, light settings) on 4 vCPUs (AMD EPYC), summing to 13 s.", "revPBE+D3 relaxation, 2 runs (3 atoms): 5 s (864 k-points, 7 steps) and 10 s (4,000 k-points, 4 steps) on 4 vCPUs (AMD EPYC).", "revPBE+D3 single point with band energies (3 atoms, 864 k-points, bands at 348 k-points): 5 s on 4 vCPUs (AMD EPYC).", "s-dftd3, D3 dispersion energies at several volumes (3 atoms): 1 s on 4 vCPUs (AMD EPYC).", "Together these used 2.3 vCPU-minutes."]}}